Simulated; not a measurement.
{"material": "amorphous Hf₀.₈Mg₀.₂O₁.₃₁N₀.₃₃ on GaN", "family": "amorphous insulators on GaN and silicon carbide", "design": {"channel": "GaN", "host": "Hf", "guest": "Mg", "share": 0.2, "nitrogen": 0.2}, "what": "band alignment of amorphous Hf₀.₈Mg₀.₂O₁.₃₁N₀.₃₃ on GaN(0001)", "method": "The line-up is the mean of 10 stacks in r²SCAN, and the insulator's edges are the median of 6 vibrating cells in dielectric-dependent PBE0. All were quenched with the learned potential PET-MAD. The channel's edges are HSE06's, with spin–orbit coupling. The code is our DFT code, but for the channel's lattice and spin–orbit shift and the permittivity, which are VASP's. The interfaces are abrupt, with no interlayer. A stack has a gap if r²SCAN gives it over 0.3 eV at its one k-point. The others are averaged in, and the barriers are unsound if they are the majority. The optical permittivity is from r²SCAN in VASP.", "check_against_measurements": {"summary": "Barriers for holes were compared with 18 photoemission values from three groups, mostly of simple oxides on GaN. A change of insulator within one group's values was 0.63 eV off, against 1.03 eV for predicting no change, but among the metal oxides alone it was hardly better than predicting no change. Barriers for electrons failed the same check (1.6 eV off, no better than no change), and oxynitrides, the interface's own dipole and the other properties are unchecked.", "properties": {"barrier for holes": {"bar": "missed, with an error in a change of 0.63 eV, where 0.5 was allowed and predicting no change gives 1.03", "least_change_taken_as_resolved": "0.65 eV"}}, "failed": {"barrier for electrons": "an error in a change of 1.63 eV, against a bar of 0.50 and 1.60 for predicting no change"}}, "known_limit": "Against 12 measured cases on GaN and SiC, ten of this method's conduction edges were within about 0.8 eV, as often high as low. MgO's was about 3 eV too low, and that of an oxide of Al and Ti 1.5 eV too high. So a change in the barrier for electrons between insulators was no better than predicting none.", "caveats": ["By our own rule, a cell is partly crystallised if its cations' strongest Bragg peak is over half a perfect crystal's. Glassy ones have 0.15 to 0.4 of it, and some lie between.", "The hybrid's gaps of these glasses can miss those of real films by about 2 eV either way. Silica's is 9.9 eV against a measured 8.9 (Afanas'ev and Stesmans, 2000), and MgO's barriers on GaN are 2.3 eV for holes and 0.1 for electrons, against a measured 1.2 and 2.8 (Supardan and colleagues, 2019)."], "against_photoemission": "This very pair wasn't compared. In the check's HfO₂ on GaN, the barrier for holes is 0.31 eV above the median of 2 series of measurements (whose values span 1.3 eV). Nitrogen moves the valence edge, and this design may miss by another amount.", "percent_of_stacks_with_a_gap": 100.0, "channel_gap_ev": 3.154, "values": {"electron_barrier_ev": 1.446, "hole_barrier_ev": 0.222, "insulator_gap_ev": 4.822, "density_g_cm3": 8.489, "optical_permittivity": 4.577}, "standard_errors_of_sampling": {"electron_barrier_ev": 0.131, "hole_barrier_ev": 0.126, "insulator_gap_ev": 0.07, "density_g_cm3": 0.056, "optical_permittivity": 0.048}, "partly_crystallised_but_counted_with_the_rest": {"stacks": "0 of 10", "cells_of_the_glass": "0 of 6"}, "definitions": "The barrier for holes is the channel's valence edge less the insulator's, and that for electrons is the insulator's conduction edge less the channel's. By our own rule, the glass's valence edge passes over one filled level for every 20 anions, which in oxides usually puts it 0.2 to 0.7 eV under the highest, and with nitrogen can put it further. Its conduction edge passes over up to as many empty levels that are spread over fewer than ten atoms.", "run_times": ["r²SCAN and HSE06 on the channel's crystal in our DFT code (4 atoms): 11 s on 16 vCPUs (Intel Xeon).", "melt, quench and vibrations of the glass with PET-MAD, 6 runs (105 atoms): 2,338 to 2,415 s each on 4 vCPUs (AMD EPYC).", "r²SCAN relaxation of the glass in our DFT code, 6 runs (105 atoms): 287 to 803 s each on 16 vCPUs (Intel Xeon).", "levels of the glass in our DFT code, once with HSE06 and twice with dielectric-dependent PBE0, 6 runs (105 atoms): 894 to 1,557 s each on 16 vCPUs (Intel Xeon).", "melt and quench of the insulator on the channel with PET-MAD, 10 runs (292 atoms): 609 to 1,694 s each on 16 vCPUs (AMD EPYC, Intel Xeon).", "r²SCAN relaxation of the stack in our DFT code, 10 runs (382 atoms): 491 to 1,454 s each on 16 vCPUs (Intel Xeon)."]}